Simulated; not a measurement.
{"formula": "TiPd", "space_group": "Pmma", "property": "relaxed structure and ground state", "method": {"name": "LDA", "program": "dft", "in_general": "The crystal is relaxed with density functional theory in a plane-wave PAW code, using LDA, the local density approximation, with spin. DFT starts from a learned potential's guess (PET-MAD or PET-OMat) where that lies near the starting structure, and from the starting structure too where the guess goes far. A few collinear magnetic orders are tried wherever a moment survives, and the relaxation keeps the starting symmetry unless such an order lowers it. All this is at 0 K, for perfectly ordered crystals, without zero-point energy, spin–orbit coupling, a Hubbard U or long-range dispersion forces.", "caveats": ["Its PAW files were made for PBE, and in tests two programs' LDA formation energies typically differed by 0.01 eV per atom, and by 0.02 in oxides."]}, "structure": {"cell": {"a": 4.483, "b": 2.724, "c": 4.798}, "sites": [["Ti", "2e", 0.25, 0, 0.1999], ["Pd", "2f", 0.25, 0.5, 0.6862]], "relaxed_in": "LDA", "starting_structure": "a calculated one from the Materials Project", "before_relaxation": {"space_group": "Pmma", "cell": {"a": 4.57, "b": 2.775, "c": 4.876}, "sites": [["Ti", "2e", 0.25, 0, 0.2025], ["Pd", "2f", 0.25, 0.5, 0.6866]]}}, "values": {"volume_Å3_per_atom": 14.65, "density_g_per_cm3": 8.74, "formation_energy_eV_per_atom": -0.584, "band_gap_eV": 0.0, "magnetic_order": "none"}, "notes_on_the_results": {"notes": ["Relaxed TiPd: space group Pmma, 4 atoms in the primitive cell, 14.65 Å³ per atom, 8.74 g/cm³", "Neighbours: Ti has 8 Pd (4 at 2.68, 2 at 2.70 and 2 at 2.82 Å) and 4 Ti (2 at 2.72 and 2 at 2.95 Å) [anticuboctahedron]. Pd has 8 Ti (4 at 2.68, 2 at 2.70 and 2 at 2.82 Å) and 4 Pd (2 at 2.72 and 2 at 2.87 Å) [anticuboctahedron].", "Formation energy: −0.584 eV per atom, from ω-Ti (space group P6/mmm; LDA puts this form 24 meV per atom lower than hcp Ti) and fcc Pd (space group Fm-3m).", "Magnetism: no moments. No lower state came from starting with parallel or opposed spins.", "Band gap (LDA): none, so it is a metal. The density of states at the Fermi level, averaged over about 0.1 eV, is 1.11 per eV per atom."]}, "run_times": {"this_calculation": ["LDA single point, 17 runs: from 4 s (4 atoms, 512 k-points, light settings) to 13 s (8 atoms, 294 k-points, spin-polarised, light settings) on 4 vCPUs, summing to 2.4 min.", "LDA relaxation (4 atoms, 600 k-points, 7 steps): 11 s on 4 vCPUs (Intel Xeon).", "LDA relaxation (4 atoms, 3,564 k-points, 6 steps): 11 s on 16 vCPUs (AMD EPYC).", "LDA single point with band energies (4 atoms, 672 k-points, bands at 569 k-points): 8 s on 4 vCPUs (AMD EPYC).", "Together these used 14 vCPU-minutes."]}}